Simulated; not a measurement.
{"formula": "Zn7O2(AsO6)(AsO4)", "space_group": "Imma", "property": "orbital make-up of the electronic states", "method": {"name": "r²SCAN, with Löwdin's projections of the states", "program": "our DFT code", "known_error": "In our tests on 61 crystals, our DFT code and VASP agreed within 0.05 eV on a centre and 1 point on a share nine times in ten, but another choice of orbitals often changes a share by 10 to 60% of itself, and typically moves a centre by 0.1 eV, or by 0.3 for an early metal's d and 0.7 for a metal's p."}, "notes": ["Our DFT code projects the states on free atoms' orbitals, made orthogonal by Löwdin's method, and our own script averages over energy, so counts and shares are approximate.", "A shell's centre is the mean energy of the middle 80% of its filled states, over all its element's atoms, and its marks are the means around their 10% and 90% points. Its count includes its share of the bonds, so a formally empty shell has one too.", "What a shell has below the lowest energy that is counted, as in the 2s bands of N, O and F, is left out, so its count can be short.", "In our tests against measurement (in arXiv:1505.05245 and arXiv:2007.11150), r²SCAN put the d states of Zn and Cd 1.6 to 3.2 eV too high.", "Energies are from the valence-band top, and states are counted down to −12 eV, or −17 for Zn 3d and As 4s. A shell may have gaps between its marks, so its centre is a mean and needn't be a level. Weight in a distant band can pull a mark far out, and the centre too.", "The shares of the highest filled and the lowest empty state are means over any states that are degenerate with them. Those within 0.3 eV can differ, since a flatter band nearby can outweigh that state.", "The remaining notes are on the crystal's structure and ground state.", "The gap of an oxide of Zn, Cd, In or tetravalent Sn in r²SCAN is often half the real one."], "caution": "Some of these results are doubtful; see the notes after them.", "structure": {"cell": {"a": 5.835, "b": 18.117, "c": 8.478}, "sites": [["Zn", "4c", 0.25, 0.25, 0.25], ["Zn", "8g", 0.25, 0.0905, 0.25], ["Zn", "8h", 0, 0.0709, 0.6319], ["Zn", "8h", 0, 0.1638, 0.9791], ["As", "4a", 0, 0, 0], ["As", "4e", 0, 0.25, 0.6234], ["O", "8h", 0, 0.0086, 0.2166], ["O", "8h", 0, 0.17, 0.2206], ["O", "8h", 0, 0.1724, 0.7352], ["O", "8i", 0.2404, 0.25, 0.5102], ["O", "16j", 0.2211, 0.0736, 0.9955]], "relaxed_in": "r²SCAN", "starting_structure": "a guess, made by putting other elements into another crystal's structure, and relaxing or resizing it with learned potentials"}, "values": {"filled_shells": {"Zn 3d": {"electrons_per_atom": 9.9, "centre_eV": -5.08, "lower_mark_eV": -6.3, "upper_mark_eV": -3.1}, "As 4s": {"electrons_per_atom": 0.6, "centre_eV": -10.5, "lower_mark_eV": -10.7, "upper_mark_eV": -8.0}, "As 4p": {"electrons_per_atom": 1.2, "centre_eV": -6.57, "lower_mark_eV": -7.7, "upper_mark_eV": -3.7}, "O 2p": {"electrons_per_atom": 5.2, "centre_eV": -3.91, "lower_mark_eV": -7.3, "upper_mark_eV": -1.2}}, "shares_within_0.3_eV_of_the_valence_band_top_percent": {"O 2p": 74, "Zn 3d": 23, "the rest": 2}, "shares_within_0.3_eV_of_the_conduction_band_bottom_percent": {"As 4s": 14, "O 2p": 11, "the rest": 75}, "shares_of_the_highest_filled_state_percent": {"O 2p": 76, "Zn 3d": 23, "the rest": 1}, "shares_of_the_lowest_empty_state_percent": {"As 4s": 13, "O 2p": 6, "the rest": 80}}, "ground_state": {"method": "r²SCAN", "program": "our DFT code", "energy_above_hull_meV_per_atom": 0, "magnetic_order": "none"}, "notes_on_the_results": {"notes": ["The rest of the states lies in shells that aren't named, such as most elements' outer s, or in no orbital, as between the atoms. At the conduction-band bottom it is so large that the named shells are a poor description. Most metals' empty p shells aren't projected on, so their neighbours' counts and shares take in part of that weight."]}, "run_times": {"this_property": ["Our DFT code, r²SCAN single point with density of states (42 atoms, 5×5×5 k-mesh, 10×10×10 k-mesh for the density of states): 1.9 min on 16 vCPUs (AMD EPYC)."]}}